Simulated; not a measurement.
{"formula": "Sr6MnIn(BO3)6", "space_group": "P-1", "property": "dielectric response", "method": {"name": "r²SCAN+U (U = 1.7 eV on Mn) finite displacements for the vibrations and the Born charges, by forces and Berry phases, and HSE06 perturbation theory for the electronic permittivity, at 0 K, in its magnetic order", "program": "dft", "known_error": "In our tests of this method on magnetic insulators in which HSE06 gave a value, most of them with a U, the electronic permittivity was typically 5% from the measured one (12 crystals, whose mean errors reached 10%), and the static one typically 7% (15, many measured at room temperature, whose mean errors reached 21%)."}, "notes": ["Perturbation theory here doesn't take r²SCAN with spin, so the electronic permittivity is HSE06's, on the same structure.", "The indices and the reflectance, at normal incidence, hold well below the gap and above the vibrations, and the polarisability is by Clausius and Mossotti's relation. A single permittivity is a mean over directions, and the single index and the reflectance follow from the mean electronic permittivity. The principal indices are listed lowest first, and the birefringence is their spread.", "Tensors have x along a and y in the plane of a and b, and a Born tensor is that of the atom at its site's listed position, with a row for each direction of the field. An element's sites are numbered in the structure's order.", "The listed frequencies are harmonic, at Γ and transverse, with each degenerate set given once. Stability away from Γ wasn't calculated.", "The remaining notes are on the crystal's structure and ground state.", "In our tests on oxides, the gap in r²SCAN with a U missed measured ones by 0.5 eV on average, and was about as often too wide as too narrow.", "r²SCAN+U can choose the wrong magnetic order, or give one to a crystal that really has none.", "With a U, an order of the d orbitals can distort a crystal far more than it really does."], "caution": "Some of these results are doubtful; see the notes after them.", "structure": {"cell": {"a": 7.573, "b": 7.585, "c": 7.714, "alpha": 104.63, "beta": 105.54, "gamma": 105.32}, "sites": [["Sr", "2i", 0.153, 0.6695, 0.7624], ["Sr", "2i", 0.2328, 0.8482, 0.337], ["Sr", "2i", 0.3344, 0.2384, 0.8448], ["Mn", "1a", 0, 0, 0], ["In", "1h", 0.5, 0.5, 0.5], ["B", "2i", 0.1266, 0.2057, 0.4603], ["B", "2i", 0.2075, 0.4508, 0.1286], ["B", "2i", 0.449, 0.1309, 0.2064], ["O", "2i", 0.0034, 0.9372, 0.7089], ["O", "2i", 0.0625, 0.3142, 0.5825], ["O", "2i", 0.0713, 0.2679, 0.0044], ["O", "2i", 0.2275, 0.5081, 0.3205], ["O", "2i", 0.268, 0.0029, 0.0684], ["O", "2i", 0.2998, 0.5743, 0.0537], ["O", "2i", 0.3255, 0.2291, 0.5123], ["O", "2i", 0.4282, 0.9436, 0.6982], ["O", "2i", 0.4933, 0.6734, 0.7718]], "relaxed_in": "r²SCAN+U (U = 1.7 eV on Mn)", "starting_structure": "a calculated one from the Materials Cloud three-dimensional crystals database, as copied in the data set Massive Atomic Diversity"}, "values": {"static_permittivity": 10.0, "electronic_permittivity": 3.12, "ionic_permittivity": 6.88, "refractive_index": 1.77, "principal_refractive_indices": [1.735, 1.76, 1.802], "birefringence": 0.067, "reflectance_below_the_gap": 0.077, "electronic_polarisability_Å3_per_formula_unit": 38.1, "static_permittivity_tensor": [[9.86, -0.03, -0.1], [-0.03, 9.79, 0.05], [-0.1, 0.05, 10.3]], "electronic_permittivity_tensor": [[3.12, 0.05, 0.08], [0.05, 3.16, 0.06], [0.08, 0.06, 3.08]], "born_charges_e": [{"site": "Sr1", "mean": 2.52, "tensor": [[2.76, -0.11, -0.12], [-0.24, 2.52, -0.05], [-0.04, 0.08, 2.28]]}, {"site": "Sr2", "mean": 2.52, "tensor": [[2.35, -0.2, 0.13], [-0.21, 2.75, -0.12], [-0.09, -0.18, 2.46]]}, {"site": "Sr3", "mean": 2.53, "tensor": [[2.61, 0.11, -0.24], [0.33, 2.4, -0.16], [-0.05, -0.13, 2.59]]}, {"site": "Mn", "mean": 3.12, "tensor": [[3.18, 0.35, 0.15], [0.11, 3.23, 0.2], [0.31, 0.14, 2.95]]}, {"site": "In", "mean": 3.27, "tensor": [[3.08, 0.35, 0.24], [0.14, 3.2, 0.42], [0.28, 0.22, 3.52]]}, {"site": "B1", "mean": 2.02, "tensor": [[2.64, -0.15, -0.02], [0.16, 1.03, 0.79], [0.06, 0.86, 2.39]]}, {"site": "B2", "mean": 2.18, "tensor": [[1.13, 0.71, -0.02], [0.9, 2.65, 0.62], [-0.32, 0.1, 2.76]]}, {"site": "B3", "mean": 2.14, "tensor": [[2.02, 0.1, 1.37], [-0.17, 2.64, 0.14], [1.0, 0.54, 1.76]]}, {"site": "O1", "mean": -1.9, "tensor": [[-1.57, -0.03, -0.12], [-0.06, -1.58, -0.48], [-0.16, -0.39, -2.54]]}, {"site": "O2", "mean": -1.89, "tensor": [[-2.07, 0.3, 0.45], [0.17, -1.59, -0.16], [0.49, -0.33, -2.02]]}, {"site": "O3", "mean": -1.88, "tensor": [[-1.27, -0.48, -0.12], [-0.31, -2.61, -0.82], [-0.05, -0.6, -1.77]]}, {"site": "O4", "mean": -1.89, "tensor": [[-1.59, 0.01, -0.11], [0.05, -1.65, -0.1], [0, 0.15, -2.43]]}, {"site": "O5", "mean": -1.88, "tensor": [[-2.3, -0.46, -0.79], [-0.27, -1.41, -0.19], [-0.81, -0.34, -1.93]]}, {"site": "O6", "mean": -1.96, "tensor": [[-1.64, -0.32, 0.14], [-0.59, -2.53, 0.26], [0.21, 0.28, -1.72]]}, {"site": "O7", "mean": -1.88, "tensor": [[-2.3, -0.26, -0.11], [-0.34, -1.69, -0.07], [-0.18, -0.05, -1.64]]}, {"site": "O8", "mean": -1.95, "tensor": [[-2.23, 0.44, -0.65], [0.32, -1.9, 0.28], [-0.4, 0.22, -1.72]]}, {"site": "O9", "mean": -1.88, "tensor": [[-1.67, -0.03, -0.01], [0.13, -2.26, -0.27], [0.04, -0.37, -1.72]]}], "infrared_active_frequencies_cm-1": [105, 105, 109, 115, 123, 128, 149, 155, 159, 170, 185, 189, 203, 204, 218, 225, 226, 238, 244, 254, 268, 281, 298, 304, 306, 344, 362, 373, 401, 410, 573, 578, 584, 595, 622, 633, 735, 747, 758, 921, 932, 936, 1176, 1201, 1219, 1295, 1309, 1316], "permittivity_that_each_adds": [0.24, 0.21, 0.32, 0.23, 0.05, 0.2, 0.22, 0.26, 0.06, 0.32, 0.31, 0.33, 0.74, 0.46, 0.33, 0.41, 0.04, 0.08, 0.18, 0.15, 0.06, 0.49, 0.03, 0.03, 0.09, 0.07, 0.06, 0.21, 0.04, 0.08, 0.01, 0.0, 0.0, 0.0, 0.0, 0.01, 0.05, 0.04, 0.02, 0.0, 0.0, 0.0, 0.22, 0.03, 0.04, 0.09, 0.06, 0.01], "other_optical_frequencies_cm-1": [98, 102, 108, 117, 133, 138, 152, 154, 168, 172, 195, 201, 204, 208, 212, 222, 234, 247, 251, 260, 274, 291, 299, 308, 319, 343, 431, 568, 574, 587, 595, 602, 611, 749, 760, 772, 921, 924, 936, 1149, 1201, 1266, 1300, 1311, 1317], "highest_polar_longitudinal_frequency_cm-1": 1368}, "ground_state": {"method": "r²SCAN+U", "program": "dft", "energy_above_hull_meV_per_atom": 0, "magnetic_order": "ferromagnetic", "kind_of_order_is_decided_in_this_method": false}, "notes_on_the_results": {"notes": ["Of the 6.88 that the ions add to the mean permittivity, 0.74 comes from the vibration at 203 cm⁻¹ (kinetic energy 62% O and 21% Sr). The lowest vibration that adds 0.1 or more is at 105 cm⁻¹ (77% Sr and 13% In), and adds 0.24. The polar vibrations' mean frequency, weighted by what each adds and taken over inverse squares, is 178 cm⁻¹.", "The lowest optical vibration's kinetic energy is 94% Sr, and the highest one's 72% B and 28% O.", "Where the gap without exact exchange is narrow or closed, as it is here, HSE06's electronic permittivity can be far off.", "The structure's symmetry forbids piezoelectricity.", "For comparison, the crystal was relaxed again and calculated wholly in PBEsol, with a U of 3.9 eV on Mn. Its volume there is 1.4% smaller. That gives a mean electronic permittivity of 3.56 and a static one of 11.1, with the lowest vibration at 95 cm⁻¹. That relaxation, and any run in PBEsol with phonons or Berry phases, count in this record's times, but not in its values.", "The remaining notes are on the crystal's structure and ground state.", "The crystal's relaxation began in space group R-3 with 32 atoms in the primitive cell, and didn't keep that symmetry.", "The magnetic order is undecided, since the lowest states are too close to rank with confidence. The spins lie 7.6 Å or more apart and hardly couple, so they would be paramagnetic at all but the lowest temperatures.", "The gap depends on the order: in r²SCAN+U and on the same k-points, another state, with opposed spins and no net moment, has a gap that is 0.07 eV wider."]}, "run_times": {"this_property": ["r²SCAN+U finite-difference Γ-point phonons with their ground state (32 atoms, 4×4×4 k-mesh, spin-polarised): 88 min on 16 vCPUs (AMD EPYC).", "r²SCAN+U single point with Berry-phase polarisation, 97 runs (32 atoms, 5×5×5 k-mesh, spin-polarised): 3.3 to 16 min each on 16 vCPUs, summing to 8.2 h.", "HSE06 single point (32 atoms, 3×3×3 k-mesh, spin-polarised): 16 min on 16 vCPUs (AMD EPYC).", "HSE06 DFPT permittivity and Born charges with their ground state (32 atoms, 3×3×3 k-mesh, spin-polarised): 23 min on 32 vCPUs (AMD EPYC).", "PBEsol+U single point, 2 runs (32 atoms, 3×3×3 k-mesh, spin-polarised): 16 to 18 s each on 16 vCPUs (AMD EPYC).", "PBEsol+U search for the lowest filling of the orbitals (32 atoms, 8 k-points, spin-polarised, light settings): 13 s on 4 vCPUs (AMD EPYC).", "PBEsol+U relaxation, 2 runs (32 atoms, spin-polarised): 31 s (3×3×3 k-mesh, 9 steps) and 42 s (120 k-points, 2 steps) on 16 vCPUs (AMD EPYC).", "PBEsol+U single point with band energies, 3 runs (32 atoms, 120 k-points, spin-polarised): from 40 s (bands at 30 k-points) to 66 s (bands at 125 k-points) on 16 vCPUs (AMD EPYC), summing to 2.5 min.", "PBEsol+U DFPT Γ-point phonons, permittivity and Born charges with their ground state (32 atoms, 4×4×4 k-mesh, 4×4×4 k-mesh for the field's response in a reduced basis, spin-polarised): 2.2 h on 16 vCPUs (AMD EPYC).", "Together these used 209 vCPU-hours."]}}